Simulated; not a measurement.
{"formula": "CrMnIr6", "space_group": "P-6m2", "property": "magnetic moments under pressure", "method": {"name": "r²SCAN, from cells of slightly less and more volume with the shape and atoms relaxed, at 0 K", "program": "dft", "known_error": "In our tests of r²SCAN on three strongly magnetic metals, the net moment's fall with pressure was within 12% of the measured one in two of them, but three times too small in YFe₂, and in 29 crystals whose d ln m/d ln V was 1 or more, another meta-GGA found no magnetic order in half, and typically differed by a factor of two in the rest."}, "notes": ["The values leave out spin–orbit coupling.", "The remaining notes are on the crystal's structure and ground state.", "r²SCAN puts the magnetic metals Cr, Fe and Co too low in energy beside many of their compounds, so one that has been made can seem unstable, most of all where that element is among its competing phases.", "r²SCAN can give a metal moments that are too large, or that the real one lacks, and can choose the wrong order."], "values": {"log_moment_slope_with_log_volume": 2.59, "hydrostatic_bulk_modulus_GPa": 293}, "structure": {"cell": {"a": 5.429, "c": 4.32}, "sites": [["Cr", "1a", 0, 0, 0], ["Mn", "1d", "1/3", "2/3", 0.5], ["Ir", "3j", 0.4987, 0.5013, 0], ["Ir", "3k", 0.8352, 0.1648, 0.5]], "relaxed_in": "r²SCAN", "starting_structure": "a calculated one from the Open Quantum Materials Database"}, "ground_state": {"method": "r²SCAN", "program": "dft", "energy_above_hull_meV_per_atom": 46, "magnetic_order": "ferrimagnetic"}, "notes_on_the_results": {"notes": ["With 2% less and more volume (steps of 0.02 in ln V), and the shape and atoms relaxed, in the same magnetic order, the pressure changes by +6.17 and −5.55 GPa, which is a bulk modulus of 293 GPa. Each 1% of volume changes a by 0.33% and c by 0.33%.", "The integral of the spin density's size, which is 0.87 μB per atom, changes by −5.22% when squeezed and by +5.14% when stretched, so d ln m/d ln V is 2.59. The net moment changes by −0.023 and +0.022 μB per formula unit."]}, "run_times": {"this_property": ["r²SCAN relaxation in a fixed cell, 6 runs (32 atoms, 240 k-points, spin-polarised): from 2.9 min (3 steps) to 9.6 min (4 steps) on 16 vCPUs (Intel Xeon), summing to 43 min."]}}